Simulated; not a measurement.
{"formula": "BiSnSbO6", "space_group": "P-31c", "property": "infrared spectrum", "method": {"name": "r²SCAN, from the harmonic vibrations at Γ and the Born charges", "program": "dft", "known_error": "In our tests of r²SCAN on 200 measured infrared and Raman lines of 41 crystals, half of the frequencies were within 1.6% and nine in ten within 7%, soft ones worst, but no intensity was compared with a measurement."}, "notes": ["By symmetry, the optical modes are 3A1g + 8Eg, seen in Raman spectra alone; 5A2u + 9Eu, seen in infrared spectra alone; and 4A1u + 5A2g, seen in neither.", "Only a few kinds of bond are examined in naming a mode's motion, so it may also stretch others.", "The lines are at their harmonic, transverse frequencies. Stability away from Γ wasn't calculated. Intensities are areas, averaged over directions and for a mole of the formula as it's written. A relative one has the largest as 100, and is null where symmetry forbids the line. Brackets give the direction of the field that is absorbed. Only the main shares of the kinetic energy are given.", "The values leave out spin–orbit coupling.", "The remaining notes are on the crystal's structure and ground state.", "With spin–orbit coupling a gap in r²SCAN is usually too narrow, so it needn't be nearer the real one than the gap without."], "caution": "Some of these results are doubtful; see the notes after them.", "values": {"infrared_active_lines": 14, "strongest_line_cm-1": 395, "its_intensity_km_per_mol": 2334, "total_intensity_km_per_mol": 8591, "highest_polar_longitudinal_frequency_cm-1": 671, "lines": [{"frequency_cm-1": 79, "symmetry": "Eu (⊥ c)", "relative_intensity": 0, "raman_active": false, "kinetic_energy": "Bi 98%"}, {"frequency_cm-1": 93, "symmetry": "Eg", "relative_intensity": null, "raman_active": true, "kinetic_energy": "Sn 39%, Sb 37%, O 24%"}, {"frequency_cm-1": 96, "symmetry": "Eu (⊥ c)", "relative_intensity": 23, "raman_active": false, "kinetic_energy": "Bi 61%"}, {"frequency_cm-1": 105, "symmetry": "A2u (∥ c)", "relative_intensity": 16, "raman_active": false, "kinetic_energy": "Bi 58%, O 25%"}, {"frequency_cm-1": 119, "symmetry": "A2g", "relative_intensity": null, "raman_active": false, "kinetic_energy": "Sn 69%, O 22%"}, {"frequency_cm-1": 132, "symmetry": "A2g", "relative_intensity": null, "raman_active": false, "kinetic_energy": "Sb 70%, Sn 18%"}, {"frequency_cm-1": 139, "symmetry": "A2u (∥ c)", "relative_intensity": 0, "raman_active": false, "kinetic_energy": "Sn 56%, Sb 37%"}, {"frequency_cm-1": 141, "symmetry": "A1u", "relative_intensity": null, "raman_active": false, "kinetic_energy": "Bi 99%"}, {"frequency_cm-1": 187, "symmetry": "Eu (⊥ c)", "relative_intensity": 0, "raman_active": false, "kinetic_energy": "O 93%"}, {"frequency_cm-1": 225, "symmetry": "Eg", "relative_intensity": null, "raman_active": true, "kinetic_energy": "O 82%"}, {"frequency_cm-1": 226, "symmetry": "A2u (∥ c)", "relative_intensity": 8, "raman_active": false, "kinetic_energy": "O 90%"}, {"frequency_cm-1": 279, "symmetry": "Eu (⊥ c)", "relative_intensity": 31, "raman_active": false, "kinetic_energy": "O 59%, Sn 37%"}, {"frequency_cm-1": 282, "symmetry": "A1u", "relative_intensity": null, "raman_active": false, "kinetic_energy": "O 100%"}, {"frequency_cm-1": 294, "symmetry": "Eg", "relative_intensity": null, "raman_active": true, "kinetic_energy": "Sn 42%, O 42%, Sb 16%"}, {"frequency_cm-1": 300, "symmetry": "Eu (⊥ c)", "relative_intensity": 8, "raman_active": false, "kinetic_energy": "Sb 43%, O 40%, Sn 16%"}, {"frequency_cm-1": 309, "symmetry": "A2g", "relative_intensity": null, "raman_active": false, "kinetic_energy": "O 88%"}, {"frequency_cm-1": 313, "symmetry": "Eg", "relative_intensity": null, "raman_active": true, "kinetic_energy": "O 68%, Sb 30%"}, {"frequency_cm-1": 336, "symmetry": "A1g", "relative_intensity": null, "raman_active": true, "kinetic_energy": "O 100%"}, {"frequency_cm-1": 395, "symmetry": "Eu (⊥ c)", "relative_intensity": 100, "raman_active": false, "kinetic_energy": "O 90%", "motion": "stretches Sn–O"}, {"frequency_cm-1": 443, "symmetry": "A2u (∥ c)", "relative_intensity": 90, "raman_active": false, "kinetic_energy": "O 66%, Sb 18%", "motion": "stretches Sn–O"}, {"frequency_cm-1": 468, "symmetry": "Eg", "relative_intensity": null, "raman_active": true, "kinetic_energy": "O 99%", "motion": "stretches Sn–O"}, {"frequency_cm-1": 476, "symmetry": "Eu (⊥ c)", "relative_intensity": 12, "raman_active": false, "kinetic_energy": "O 99%", "motion": "stretches Sb–O"}, {"frequency_cm-1": 516, "symmetry": "Eu (⊥ c)", "relative_intensity": 71, "raman_active": false, "kinetic_energy": "O 91%", "motion": "stretches Sn–O and Sb–O"}, {"frequency_cm-1": 521, "symmetry": "Eg", "relative_intensity": null, "raman_active": true, "kinetic_energy": "O 88%", "motion": "stretches Sn–O and Sb–O"}, {"frequency_cm-1": 527, "symmetry": "Eg", "relative_intensity": null, "raman_active": true, "kinetic_energy": "O 100%", "motion": "stretches Sb–O"}, {"frequency_cm-1": 552, "symmetry": "A2g", "relative_intensity": null, "raman_active": false, "kinetic_energy": "O 94%", "motion": "stretches Sn–O"}, {"frequency_cm-1": 572, "symmetry": "A2u (∥ c)", "relative_intensity": 4, "raman_active": false, "kinetic_energy": "O 95%", "motion": "stretches Sb–O"}, {"frequency_cm-1": 592, "symmetry": "Eu (⊥ c)", "relative_intensity": 5, "raman_active": false, "kinetic_energy": "O 96%", "motion": "stretches Sb–O"}, {"frequency_cm-1": 609, "symmetry": "A1g", "relative_intensity": null, "raman_active": true, "kinetic_energy": "O 100%", "motion": "stretches Sn–O"}, {"frequency_cm-1": 612, "symmetry": "A1u", "relative_intensity": null, "raman_active": false, "kinetic_energy": "O 100%", "motion": "stretches Sn–O"}, {"frequency_cm-1": 630, "symmetry": "Eg", "relative_intensity": null, "raman_active": true, "kinetic_energy": "O 96%", "motion": "stretches Sb–O"}, {"frequency_cm-1": 652, "symmetry": "A1u", "relative_intensity": null, "raman_active": false, "kinetic_energy": "O 99%", "motion": "stretches Sb–O"}, {"frequency_cm-1": 659, "symmetry": "A1g", "relative_intensity": null, "raman_active": true, "kinetic_energy": "O 100%", "motion": "stretches Sb–O"}, {"frequency_cm-1": 664, "symmetry": "A2g", "relative_intensity": null, "raman_active": false, "kinetic_energy": "O 83%", "motion": "stretches Sb–O"}]}, "structure": {"cell": {"a": 5.359, "c": 9.925}, "sites": [["Bi", "2b", 0, 0, 0], ["Sn", "2c", "1/3", "2/3", 0.25], ["Sb", "2d", "2/3", "1/3", 0.25], ["O", "12i", 0.0104, 0.3699, 0.6395]], "relaxed_in": "r²SCAN", "starting_structure": "a calculated one from the Alexandria database"}, "ground_state": {"method": "r²SCAN", "program": "dft", "energy_above_hull_meV_per_atom": 29, "magnetic_order": "none"}, "notes_on_the_results": {"notes": ["The second strongest line, at 443 cm⁻¹, is 90% as strong as the strongest, so a small error could make them change places.", "The Born charges, as means over directions and each element's atoms, are 5.10 for Bi, 4.15 for Sn, 4.89 for Sb and −2.36 for O. A line's dipole needn't follow from the mean Born charges, since their principal values run from −3.67 to −1.20 for O.", "The remaining notes are on the crystal's structure and ground state.", "Without spin–orbit coupling, a wide gap in r²SCAN of an oxide of Bi is typically within about 10% of the measured edge of absorption."]}, "run_times": {"this_property": ["r²SCAN DFPT Γ-point phonons, permittivity and Born charges with their ground state (18 atoms, 48 k-points, further k-points of its own for the field's response): 47 s on 16 vCPUs (AMD EPYC)."]}}